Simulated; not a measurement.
{"formula": "SrNiZn", "space_group": "P-6m2", "property": "optical response and colour of a metal", "method": {"name": "r²SCAN", "program": "dft", "known_error": "In our tests on 21 metals, its reflectance near 633 nm missed the measured one by 4 percentage points in the median, but by 19 to 28 in copper, TiN and AuAl₂, and in an earlier test by 38 in VN."}, "notes": ["The spectrum is that of independent particles, without local fields or spin–orbit coupling. The free electrons' damping isn't calculated, but taken as 0.1 eV. The transitions between bands are smeared by 0.1 eV, and their lifetimes, which would smooth peaks and dips, are left out.", "A reflectance is a flat surface's at normal incidence, and the colour is that of its mirror reflection in daylight. They and ε are means over polarisations. The film is free-standing and has that mean ε, and the sunlight is AM1.5G. The sphere is far smaller than the wavelength, and a value for a range is a mean over photon energy. The dip is the lowest clear local minimum from 390 to 750 nm, and its place is only rough.", "The lowest plasmon is taken as the first energy at which ε₁ rises through zero with an ε₂ under 2, or under 5 if that zero is sharp. The strongest peak of energy loss can lie far higher."], "values": {"unscreened_plasma_energy_of_free_electrons_eV": 4.75, "least_unscreened_plasma_energy_over_polarisations_eV": 3.71, "polarisation_of_plasmon_and_onset": "across c", "lowest_plasmon_eV": 6.15, "interband_onset_eV": null, "reflectance_percent": {"450 nm": 60, "550 nm": 54, "633 nm": 57, "650 nm": 57}, "permittivity_at_633_nm": {"ε1": -4.5, "ε2": 15}, "dip_in_reflectance": {"wavelength_nm": 510, "reflectance_percent": 53}, "interband_ε2": {"0.5 eV": 55, "0.75 eV": 14, "1 eV": 20, "1.25 eV": 22, "1.5 eV": 19, "2 eV": 15, "3 eV": 7.8, "5 eV": 2.2}, "plasmonic_quality_−ε1/ε2_at_633_nm": 0.3, "colour_CIELAB": {"L*": 79, "a*": 4, "b*": -4, "C*": 5}, "sunlight_absorbed_by_an_opaque_piece_percent": 39, "daylight_through_a_10_nm_film_percent": 31, "width_of_hyperbolic_range_eV": 0.0, "absorption_of_a_small_sphere_in_water_um2_per_um3": {"400 to 700 nm": 19, "700 to 1350 nm": 7.0}, "mean_interband_ε2_from_800_to_2500_nm": 22}, "structure": {"cell": {"a": 4.177, "c": 4.416}, "sites": [["Sr", "1a", 0, 0, 0], ["Ni", "1d", "1/3", "2/3", 0.5], ["Zn", "1f", "2/3", "1/3", 0.5]], "relaxed_in": "r²SCAN", "starting_structure": "a calculated one from the Alexandria database"}, "ground_state": {"method": "r²SCAN", "program": "dft", "energy_above_hull_meV_per_atom": 76, "magnetic_order": "none"}, "notes_on_the_results": {"notes": ["The free electrons' plasma energy is 4.75 eV (5.2 across c and 3.7 along c). The plasmon is given for light polarised across c, where the crystal conducts best. With the transitions between bands, the lowest plasmon lies at 6.15 eV, where that polarisation's ε₁ rises through zero and ε₂, with the free electrons' part, is 1.2. By axis, the lowest plasmons are: 6.15 eV across c and none under 8 eV (a zero at 1.16 eV is too damped) along c.", "Up to 8 eV, the mean ε₂ of the transitions between bands has local peaks of 60 at 0.4 eV and 23 at 1.3 eV. For light polarised across c, the ε₂ of the transitions between bands is already over 1 at 0.3 eV, the lowest energy that is looked at, so no onset is given. A clear window, in which it stays under 1 just above the plasmon, is looked for only where the plasmon lies under 5 eV.", "At 633 nm, by axis, ε is −8.2 + 15i across c and 2.7 + 15i along c. Depending on the polarisation, it reflects 62% across c and 46% along c, a contrast of 16 points.", "Between 0.5 and 5 eV, a small sphere of it in water absorbs with its most prominent peak at 4.49 eV, where its cross-section for each volume is 222 μm² per μm³ and ε is −3.2 + 1.5i for the polarisation that absorbs most. The sphere's plasmon needs ε₁ near −3.5 and a small ε₂.", "From 4.44 eV to 6.14 eV, ε₁ is negative for one polarisation and positive for another, and that is the widest of several such stretches. But to count as hyperbolic it has to be larger in size than ε₂ in both, and no such range is 0.05 eV wide. Within that stretch it comes nearest at 4.76 eV, where ε is −2.4 + 1.3i across c and 1.8 + 2.8i along c."]}, "run_times": {"this_property": ["r²SCAN single point with independent-particle optics (3 atoms, 1,210 k-points, 51 bands, k·p interpolation between the k-points): 41 s on 4 vCPUs (Intel Xeon)."]}}